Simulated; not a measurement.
{"formula": "NbP2S6", "space_group": "P1", "property": "a calculation that gave no result", "of": {"calculation": "magnetocrystalline anisotropy", "settings": {"functional": "r2SCAN", "self-consistent": false}}, "method": {"name": "magnetocrystalline anisotropy, for the crystal as relaxed in r²SCAN+rVV10", "program": "dft"}, "notes": ["The remaining notes are on the crystal's structure and ground state.", "Without a U, the gap in r²SCAN+rVV10 of a compound with moments on an open d shell can be several times too narrow.", "r²SCAN+rVV10 can choose the wrong magnetic order, or give one to a crystal that really has none."], "caution": "The crystal's structure or ground state is in some doubt; see the notes after the results.", "structure": {"cell": {"a": 5.988, "b": 6.06, "c": 7.207, "alpha": 65.69, "beta": 65.79, "gamma": 60.43}, "sites": [["Nb", "1a", 0, 0, 0], ["P", "1a", 0.6274, 0.5848, 0.1709], ["P", "1a", 0.7315, 0.6981, 0.8272], ["S", "1a", 0.0767, 0.3885, 0.7439], ["S", "1a", 0.2592, 0.868, 0.252], ["S", "1a", 0.4226, 0.7434, 0.7506], ["S", "1a", 0.6164, 0.2216, 0.2549], ["S", "1a", 0.7933, 0.033, 0.7456], ["S", "1a", 0.9172, 0.5774, 0.2479]], "relaxed_in": "r²SCAN+rVV10", "starting_structure": "a calculated one from the Alexandria database"}, "ground_state": {"method": "r²SCAN+rVV10", "program": "dft", "energy_above_hull_meV_per_atom": 39, "magnetic_order": "ferromagnetic", "kind_of_order_is_decided_in_this_method": false}, "notes_on_the_results": {"notes": ["The anisotropy is not settled, since second variation couldn't be solved, and self-consistent runs alone aren't made for an order of so low a symmetry. The finest k-mesh has 100 points, with a smearing of 0.05 eV.", "The remaining notes are on the crystal's structure and ground state.", "The crystal's relaxation began in space group R3 with 9 atoms in the primitive cell, and didn't keep that symmetry.", "The magnetic order is undecided, since the lowest states are too close to rank with confidence."]}, "run_times": {"this_calculation": ["r²SCAN single point with force-theorem magnetic anisotropy, stopped by an error (9 atoms, 100 k-points, spin-polarised): 46 s on 16 vCPUs (AMD EPYC).", "r²SCAN single point (9 atoms, 100 k-points, spin-polarised): 20 s on 16 vCPUs (AMD EPYC).", "pymatgen, Ewald sums of magnetic dipoles: 2 s on 4 vCPUs (AMD EPYC).", "Together these used 18 vCPU-minutes."]}}